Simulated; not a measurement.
{"material": "Pm-3m ScPt₃(100) on Pa-3 PdAs₂(100)", "family": "joints between two conductors", "design": {"substrate": "PdAs2", "film": "ScPt3", "fit": 1}, "method": "One abrupt interface between two stoichiometric slabs in vacuum, at 0 K, with the film strained to the substrate. Indices are on the axes of each space group's standard setting. Each crystal was relaxed beforehand in r²SCAN+rVV10 in VASP. The learned potential PET-MAD ranked its faces and endings, and with D3 chose the arrangement, and but for magnetic metals and some other magnets set the film's thinning and inner displacements and each slab's far face, which DFT holds as they are. r²SCAN+rVV10 in our DFT code (PAW, 480 eV, dipole correction) relaxed up to 6 Å on each side of the interface, and the same atoms of each slab alone, for up to three pairs of endings. The values are those of the pair with the highest work of separation less the cost of its two cuts, which is the potential's less what the bare slabs gain in DFT.", "check_against_measurements": {"summary": "The works were compared with published values for 30 pairs. The 6 pairs of solid elements, whose values rest on estimated surface energies, were 0.27 J/m² off (root mean square), but the 24 of a metal on a carbide, nitride or boride, mostly measured as liquid drops and then raised by 28% (the median by which the solid metals' calculated surface energies exceed their liquids' measured surface tensions), were 1.3 J/m² too high on average, and their differences hardly beat predicting none (1.15 against 1.26 J/m²). The work functions of 41 faces, nearly all of elements, were 0.31 eV off, and 0.11 eV too low on average. Works between other compounds, and the distance, are unchecked. About a fifth of the library was added after this comparison: most of its magnets, ordered alloys and semimetals, every crystal of over 24 atoms, and those with Pr, Nd or a noble gas.", "properties": {"work of separation": {"bar": "missed, with an error in a change of 1.18 J/m², against a bar of 0.45 and 1.44 for predicting no change", "least_change_taken_as_resolved": "1.45 J/m²"}, "contact potential": {"bar": "missed, with an error in a change of 0.41 eV, against a bar of 0.30 and 0.82 for predicting no change", "least_change_taken_as_resolved": "0.45 eV"}}}, "warnings": ["Nothing tests how far the two crystals would react in time, or whether this interface could be grown. Other faces, endings or oxygen contents can give very different values."], "substrate": {"formula": "PdAs2", "space_group": "Pa-3", "lattice_lengths_A": [6.01, 6.01, 6.01], "face": "(100)", "cells_in_the_ending": 1, "outer_planes_before_relaxing": "As₂, Pd₂ at 0.7 Å, As₂ at 1.4 Å", "on_the_relaxed_bare_face": "each element's outermost atom lies at a depth of 0.0 Å for As and 0.8 Å for Pd", "bare_work_function_eV": 5.15}, "film": {"formula": "ScPt3", "space_group": "Pm-3m", "lattice_lengths_A": [3.973, 3.973, 3.973], "face": "(100)", "cells_in_the_ending": 1, "outer_planes_before_relaxing": "ScPt, Pt₂ at 2.0 Å", "on_the_relaxed_bare_face": "each element's outermost atom lies at a depth of 0.0 Å for Sc and 0.0 Å for Pt", "note": "The lattice lengths are the unstrained crystal's, and the bare levels the strained film's.", "bare_work_function_eV": 4.63}, "fit": "9 cells of ScPt₃(100) on 4 of PdAs₂(100), with [001] along [010], in 144.5 Å² and 204 atoms; the film is strained by +0.8% and +0.8% in the plane and −0.7% along its normal", "values": {"work_of_separation_J_per_m2": 2.66, "shortest_distance_across_A": 2.36, "contact_potential_eV": -0.52}, "standard_errors": {"work_of_separation_J_per_m2": 0.03, "contact_potential_eV": 0.31, "shortest_distance_across_A": 0.01}, "definitions": {"work_of_separation_J_per_m2": "The energy to part the interface into two relaxed slabs, with the film still strained.", "shortest_distance_across_A": "The shortest distance between an atom of the substrate and one of the film.", "contact_potential_eV": "The film's work function less the substrate's, on the bare faces that join.", "standard_errors": "Rough allowances for tied endings, a field in a slab, charge in r²SCAN's bands or a semimetal's gap on the k-mesh. They aren't statistical, and leave out the method's own error."}, "search": ["the learned potential PET-MAD, with D3's dispersion, relaxed 32 placings of 2 pairs of endings, and has a work of separation of 2.95 J/m² for this one", "PdAs₂ ends, before relaxing and in one cell of its face, in As₂, Pd₂ at 0.7 Å, As₂ at 1.4 Å", "ScPt₃ ends, before relaxing and in one cell of its face, in ScPt, Pt₂ at 2.0 Å"], "other_endings": ["in the same DFT with ScPt₃ ending in Pt₂, ScPt at 2.0 Å, which ranks 0.05 J/m² behind: contact potential +0.11 eV and work of separation 2.61 J/m², with a bare work function of 5.26 eV for ScPt₃ and Pt–As nearest across (its joined cell's furthest atom, of As, moved 0.23 Å)", "another pair of endings ties with the first, in this ranking or in the potential's alone, so its values could have come first"], "bonding": "shortest distance across 2.36 Å (Pt–As, the film's atom first); contacts within 1.17 times their covalent radii and 0.7 Å of both atoms' shortest: Pt–As 5.5 per nm² at 2.36–2.61 Å, Sc–As 7.6 per nm² at 2.58–3.37 Å, Pt–Pd 2.8 per nm² at 2.70–3.13 Å, Sc–Pd 5.5 per nm² at 2.86–3.41 Å", "structure": {"cell_A": [[12.02, 0.0, 0.0], [0.0, 12.02, 0.0], [0.0, 0.0, 35.84]], "symbols": "As As Pd Pd As As As As Pd Pd As As As As Pd Pd As As As As Pd Pd As As As As Pd Pd As As As As Pd Pd As As As As Pd Pd As As As As Pd Pd As As As As Pd Pd As As As As Pd Pd As As As As Pd Pd As As As As Pd Pd As As As As Pd Pd As As As As Pd Pd As As As As Pd Pd As As As As Pd Pd As As Pt Pt Sc Pt Pt Pt Sc Pt Pt Pt Sc Pt Pt Pt Sc Pt Pt Pt Sc Pt Pt Pt Sc Pt Pt Pt Sc Pt Pt Pt Sc Pt Pt Pt Sc Pt Pt Pt Sc Pt Pt Pt Sc Pt Pt Pt Sc Pt Pt Pt Sc Pt Pt Pt Sc Pt Pt Pt Sc Pt Pt Pt Sc Pt Pt Pt Sc Pt Pt Pt Sc Pt Pt Pt Sc Pt Pt Pt Sc Pt Pt Pt Sc Pt Pt Pt Sc Pt Pt Pt Sc Pt Pt Pt Sc Pt Pt Pt Sc Pt Pt Pt Sc Pt Pt Pt Sc Pt", "substrate_atoms": 96, "positions_from_the_learned_potential_A": [[3.78, 3.87, 6.9], [5.23, 0.87, 6.9], [11.97, 3.07, 7.65], [3.05, 0.06, 7.65], [2.32, 2.39, 8.13], [0.68, 5.4, 8.13], [3.71, 5.3, 9.89], [5.3, 2.3, 9.88], [0.01, 12.01, 10.56], [3.0, 3.0, 10.56], [2.3, 0.7, 11.24], [0.71, 3.71, 11.24], [3.71, 3.69, 12.88], [5.32, 0.72, 12.85], [12.01, 3.01, 13.57], [3.03, 0.01, 13.54], [2.31, 2.31, 14.29], [0.71, 5.32, 14.23], [3.76, 5.3, 16.01], [5.28, 2.3, 15.88], [0.01, 0.01, 16.39], [3.02, 3.04, 16.66], [2.17, 0.7, 17.13], [0.75, 3.82, 17.12], [3.78, 9.88, 6.9], [5.23, 6.88, 6.9], [11.97, 9.08, 7.65], [3.05, 6.07, 7.65], [2.32, 8.4, 8.13], [0.68, 11.41, 8.13], [3.71, 11.31, 9.89], [5.3, 8.31, 9.88], [0.01, 6.0, 10.56], [3.0, 9.01, 10.56], [2.3, 6.71, 11.24], [0.71, 9.72, 11.24], [3.74, 9.72, 12.83], [5.34, 6.69, 12.89], [11.99, 9.01, 13.54], [3.03, 5.98, 13.56], [2.28, 8.28, 14.07], [0.73, 11.3, 14.13], [3.77, 11.37, 15.87], [5.31, 8.28, 15.9], [0.02, 6.1, 16.54], [3.06, 9.07, 16.28], [2.27, 6.93, 17.07], [0.96, 9.89, 17.09], [9.79, 3.87, 6.9], [11.24, 0.87, 6.9], [5.96, 3.07, 7.65], [9.06, 0.06, 7.65], [8.33, 2.39, 8.13], [6.7, 5.4, 8.13], [9.72, 5.3, 9.89], [11.31, 2.3, 9.88], [6.02, 12.01, 10.56], [9.01, 3.0, 10.56], [8.31, 0.7, 11.24], [6.72, 3.71, 11.24], [9.7, 3.7, 12.88], [11.31, 0.72, 12.84], [6.01, 3.01, 13.57], [9.02, 12.02, 13.52], [8.31, 2.3, 14.28], [6.71, 5.3, 14.32], [9.74, 5.29, 15.96], [11.29, 2.32, 15.92], [6.04, 0.05, 16.5], [9.02, 2.97, 16.61], [8.49, 0.58, 17.17], [6.67, 3.65, 17.26], [9.79, 9.88, 6.9], [11.24, 6.88, 6.9], [5.96, 9.08, 7.65], [9.06, 6.07, 7.65], [8.33, 8.4, 8.13], [6.7, 11.41, 8.13], [9.72, 11.31, 9.89], [11.31, 8.31, 9.88], [6.02, 6.0, 10.56], [9.01, 9.01, 10.56], [8.31, 6.71, 11.24], [6.72, 9.72, 11.24], [9.7, 9.7, 12.87], [11.3, 6.7, 12.87], [6.03, 9.0, 13.56], [9.02, 6.0, 13.6], [8.32, 8.31, 14.32], [6.72, 11.33, 14.22], [9.8, 11.24, 15.77], [11.29, 8.36, 15.99], [6.03, 6.04, 16.67], [9.02, 9.09, 16.68], [8.33, 6.8, 17.21], [6.58, 9.86, 17.17], [9.38, 5.16, 28.94], [7.38, 3.16, 28.94], [7.38, 5.16, 27.11], [9.38, 3.16, 27.05], [9.38, 5.16, 25.1], [7.38, 3.16, 25.1], [7.37, 5.15, 23.21], [9.4, 3.14, 23.17], [9.4, 5.16, 21.25], [7.38, 3.17, 21.26], [7.37, 5.21, 19.36], [9.36, 3.21, 19.28], [1.37, 5.16, 28.94], [11.39, 3.16, 28.94], [11.39, 5.16, 27.11], [1.37, 3.16, 27.05], [1.37, 5.16, 25.1], [11.39, 3.16, 25.1], [11.41, 5.16, 23.17], [1.37, 3.13, 23.14], [1.37, 5.16, 21.21], [11.4, 3.14, 21.18], [11.31, 5.12, 19.24], [1.39, 3.17, 19.29], [5.38, 5.16, 28.94], [3.37, 3.16, 28.94], [3.38, 5.16, 27.11], [5.37, 3.16, 27.05], [5.38, 5.16, 25.1], [3.37, 3.16, 25.1], [3.35, 5.17, 23.18], [5.36, 3.15, 23.17], [5.33, 5.19, 21.22], [3.39, 3.15, 21.17], [3.41, 5.15, 19.15], [5.4, 3.2, 19.31], [9.38, 1.15, 28.94], [7.38, 11.17, 28.94], [7.38, 1.16, 27.11], [9.38, 11.17, 27.05], [9.38, 1.15, 25.1], [7.38, 11.17, 25.1], [7.39, 1.14, 23.19], [9.4, 11.18, 23.16], [9.39, 1.16, 21.17], [7.39, 11.16, 21.22], [7.27, 1.22, 19.36], [9.32, 11.26, 19.16], [1.37, 1.15, 28.94], [11.39, 11.17, 28.94], [11.39, 1.16, 27.11], [1.37, 11.17, 27.05], [1.37, 1.15, 25.1], [11.39, 11.17, 25.1], [11.41, 1.14, 23.15], [1.37, 11.17, 23.11], [1.38, 1.14, 21.12], [11.38, 11.2, 21.08], [11.29, 1.27, 19.1], [1.33, 11.27, 19.13], [5.38, 1.15, 28.94], [3.37, 11.17, 28.94], [3.38, 1.16, 27.11], [5.37, 11.17, 27.05], [5.38, 1.15, 25.1], [3.37, 11.17, 25.1], [3.35, 1.13, 23.15], [5.36, 11.15, 23.15], [5.38, 1.11, 21.23], [3.38, 11.14, 21.07], [3.58, 1.16, 19.29], [5.48, 11.05, 19.16], [9.38, 9.17, 28.94], [7.38, 7.16, 28.94], [7.38, 9.17, 27.11], [9.38, 7.16, 27.05], [9.38, 9.17, 25.1], [7.38, 7.16, 25.1], [7.38, 9.18, 23.18], [9.4, 7.18, 23.17], [9.44, 9.21, 21.2], [7.35, 7.14, 21.29], [7.47, 9.06, 19.46], [9.37, 7.14, 19.34], [1.37, 9.17, 28.94], [11.39, 7.16, 28.94], [11.39, 9.17, 27.11], [1.37, 7.16, 27.05], [1.37, 9.17, 25.1], [11.39, 7.16, 25.1], [11.42, 9.19, 23.15], [1.37, 7.19, 23.13], [1.35, 9.2, 21.07], [11.4, 7.18, 21.16], [11.29, 9.15, 19.17], [1.32, 7.1, 19.24], [5.38, 9.17, 28.94], [3.37, 7.16, 28.94], [3.38, 9.17, 27.11], [5.37, 7.16, 27.05], [5.38, 9.17, 25.1], [3.37, 7.16, 25.1], [3.35, 9.17, 23.14], [5.34, 7.18, 23.17], [5.34, 9.15, 21.16], [3.35, 7.18, 21.13], [3.39, 9.14, 19.12], [5.37, 7.14, 19.19]], "relaxed_positions_A": [[3.78, 3.87, 6.9], [5.23, 0.87, 6.9], [11.97, 3.07, 7.65], [3.05, 0.06, 7.65], [2.32, 2.39, 8.13], [0.68, 5.4, 8.13], [3.71, 5.3, 9.89], [5.3, 2.3, 9.88], [0.01, 12.01, 10.56], [3.0, 3.0, 10.56], [2.3, 0.7, 11.24], [0.71, 3.71, 11.24], [3.69, 3.68, 12.88], [5.33, 0.7, 12.86], [12.0, 3.0, 13.56], [3.03, 0.0, 13.53], [2.29, 2.29, 14.26], [0.71, 5.3, 14.22], [3.75, 5.3, 16.0], [5.24, 2.32, 15.88], [-0.01, 0.02, 16.42], [2.98, 3.03, 16.62], [2.16, 0.71, 17.14], [0.72, 3.81, 17.12], [3.78, 9.88, 6.9], [5.23, 6.88, 6.9], [11.97, 9.08, 7.65], [3.05, 6.07, 7.65], [2.32, 8.4, 8.13], [0.68, 11.41, 8.13], [3.71, 11.31, 9.89], [5.3, 8.31, 9.88], [0.01, 6.0, 10.56], [3.0, 9.01, 10.56], [2.3, 6.71, 11.24], [0.71, 9.72, 11.24], [3.74, 9.72, 12.84], [5.34, 6.68, 12.88], [11.99, 9.0, 13.52], [3.03, 5.97, 13.54], [2.28, 8.27, 14.06], [0.72, 11.29, 14.14], [3.75, 11.38, 15.85], [5.33, 8.28, 15.9], [0.01, 6.1, 16.55], [3.09, 9.08, 16.3], [2.26, 6.94, 17.06], [0.95, 9.89, 17.08], [9.79, 3.87, 6.9], [11.24, 0.87, 6.9], [5.96, 3.07, 7.65], [9.06, 0.06, 7.65], [8.33, 2.39, 8.13], [6.7, 5.4, 8.13], [9.72, 5.3, 9.89], [11.31, 2.3, 9.88], [6.02, 12.01, 10.56], [9.01, 3.0, 10.56], [8.31, 0.7, 11.24], [6.72, 3.71, 11.24], [9.68, 3.69, 12.88], [11.31, 0.71, 12.85], [6.0, 2.99, 13.55], [9.02, 12.0, 13.52], [8.3, 2.28, 14.25], [6.7, 5.29, 14.29], [9.73, 5.3, 15.95], [11.26, 2.32, 15.93], [6.01, 0.07, 16.52], [8.98, 2.97, 16.6], [8.48, 0.59, 17.17], [6.65, 3.65, 17.24], [9.79, 9.88, 6.9], [11.24, 6.88, 6.9], [5.96, 9.08, 7.65], [9.06, 6.07, 7.65], [8.33, 8.4, 8.13], [6.7, 11.41, 8.13], [9.72, 11.31, 9.89], [11.31, 8.31, 9.88], [6.02, 6.0, 10.56], [9.01, 9.01, 10.56], [8.31, 6.71, 11.24], [6.72, 9.72, 11.24], [9.69, 9.69, 12.87], [11.31, 6.69, 12.88], [6.03, 8.99, 13.55], [9.01, 5.99, 13.59], [8.32, 8.29, 14.29], [6.72, 11.31, 14.23], [9.79, 11.26, 15.79], [11.3, 8.36, 15.95], [6.03, 6.03, 16.67], [9.01, 9.08, 16.65], [8.33, 6.81, 17.21], [6.57, 9.88, 17.18], [9.39, 5.16, 28.95], [7.39, 3.16, 28.95], [7.4, 5.16, 27.12], [9.39, 3.16, 27.06], [9.39, 5.16, 25.11], [7.39, 3.16, 25.11], [7.39, 5.16, 23.21], [9.41, 3.15, 23.17], [9.41, 5.15, 21.25], [7.4, 3.17, 21.27], [7.38, 5.2, 19.37], [9.37, 3.2, 19.25], [1.38, 5.16, 28.95], [11.4, 3.16, 28.95], [11.4, 5.16, 27.12], [1.38, 3.16, 27.06], [1.38, 5.16, 25.11], [11.4, 3.16, 25.11], [11.42, 5.16, 23.17], [1.39, 3.14, 23.15], [1.4, 5.15, 21.19], [11.41, 3.13, 21.19], [11.32, 5.1, 19.25], [1.41, 3.15, 19.28], [5.39, 5.16, 28.95], [3.39, 3.16, 28.95], [3.39, 5.16, 27.12], [5.39, 3.16, 27.06], [5.39, 5.16, 25.11], [3.38, 3.16, 25.11], [3.37, 5.16, 23.17], [5.37, 3.15, 23.17], [5.35, 5.19, 21.22], [3.4, 3.17, 21.17], [3.45, 5.15, 19.15], [5.42, 3.2, 19.3], [9.39, 1.15, 28.95], [7.39, 11.17, 28.95], [7.4, 1.15, 27.12], [9.39, 11.17, 27.06], [9.39, 1.15, 25.11], [7.39, 11.17, 25.11], [7.4, 1.15, 23.19], [9.42, 11.17, 23.16], [9.4, 1.15, 21.19], [7.39, 11.17, 21.23], [7.27, 1.21, 19.37], [9.33, 11.24, 19.16], [1.38, 1.15, 28.95], [11.4, 11.17, 28.95], [11.4, 1.15, 27.12], [1.38, 11.17, 27.06], [1.38, 1.15, 25.11], [11.4, 11.17, 25.11], [11.42, 1.14, 23.15], [1.38, 11.16, 23.12], [1.38, 1.13, 21.12], [11.39, 11.2, 21.1], [11.29, 1.26, 19.13], [1.35, 11.24, 19.13], [5.39, 1.15, 28.95], [3.39, 11.17, 28.95], [3.39, 1.15, 27.12], [5.39, 11.17, 27.06], [5.39, 1.15, 25.11], [3.38, 11.17, 25.11], [3.36, 1.14, 23.15], [5.37, 11.15, 23.16], [5.39, 1.12, 21.24], [3.39, 11.14, 21.1], [3.59, 1.17, 19.29], [5.47, 11.05, 19.16], [9.39, 9.16, 28.95], [7.39, 7.16, 28.95], [7.4, 9.17, 27.12], [9.39, 7.16, 27.06], [9.39, 9.17, 25.11], [7.39, 7.16, 25.11], [7.39, 9.18, 23.18], [9.42, 7.18, 23.17], [9.45, 9.21, 21.21], [7.37, 7.14, 21.3], [7.48, 9.08, 19.47], [9.39, 7.13, 19.32], [1.38, 9.16, 28.95], [11.4, 7.16, 28.95], [11.4, 9.17, 27.12], [1.38, 7.16, 27.06], [1.38, 9.17, 25.11], [11.4, 7.16, 25.11], [11.43, 9.18, 23.15], [1.38, 7.18, 23.13], [1.36, 9.19, 21.1], [11.41, 7.17, 21.16], [11.29, 9.16, 19.18], [1.32, 7.09, 19.23], [5.39, 9.16, 28.95], [3.39, 7.16, 28.95], [3.39, 9.17, 27.12], [5.39, 7.16, 27.06], [5.39, 9.17, 25.11], [3.38, 7.16, 25.11], [3.36, 9.17, 23.15], [5.36, 7.17, 23.18], [5.35, 9.14, 21.18], [3.36, 7.17, 21.13], [3.38, 9.14, 19.15], [5.4, 7.17, 19.16]], "largest_force_eV_per_A": 0.011}, "run_times": ["structure search with the learned potential PET-MAD and D3 (204 atoms): 373 s on 16 vCPUs (AMD EPYC).", "r²SCAN+rVV10 relaxation of a slab in our DFT code, 5 runs (96 to 204 atoms): 144 to 995 s each on 16 vCPUs (AMD EPYC, Intel Xeon).", "r²SCAN+rVV10 single point of a slab in our DFT code, 2 runs (204 atoms): 320 to 556 s each on 60 vCPUs (AMD EPYC, Intel Xeon).", "r²SCAN+rVV10 single point of a slab in our DFT code, 3 runs (96 to 108 atoms): 183 to 418 s each on 16 vCPUs (AMD EPYC, Intel Xeon)."]}